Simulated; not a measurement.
{"formula": "Y2Si2O7", "space_group": "P-1", "property": "phonon spectrum", "method": {"name": "harmonic phonons by finite displacements in r²SCAN", "program": "The DFT code for the forces and phonopy 4.13 for the interpolation, with our own scripts for the force constants and sums", "known_error": "In our tests of r²SCAN on insulators without moments, the highest optical frequency at Γ, without any longitudinal shift, was typically 1.3% from the measured one (91 crystals) and the entropy at 298 K 1.2% (62), with nine in ten within about 6 and 4%, but one soft polar mode was 30% too low."}, "notes": ["The force constants are from frozen waves at 8 distinct wavevectors, on a superlattice that is at least 13 Å across.", "The LO–TO splitting is from Born charges and ε∞ found by perturbation theory with r²SCAN.", "The optical frequencies at Γ are without the shift of the longitudinal modes.", "The sums over the modes are given whether or not the crystal survives to each temperature, and leave out anharmonicity and thermal expansion.", "An instability between the calculated wavevectors could be missed, as could a weak one to a uniform strain.", "The Debye temperature is that of a Debye spectrum with the same mean frequency, and can lie far from the usual one, which rests on the sound waves.", "The dispersion's lines are in the reciprocal axes of the conventional cell, and run from Γ up to the wave that doubles the primitive cell. A point with * is interpolated, which is least sure for the lowest branches, and can make a real mode imaginary. At ζ = 0 the longitudinal modes have their shift for that direction. Only the lowest and the highest modes are listed, and … stands for the rest.", "Wavevectors q are in the reciprocal axes of the conventional cell.", "The remaining notes are on the crystal's structure and ground state.", "A real form can lie above another if it is made at high pressure or temperature. DFT can also misrank two forms, as r²SCAN puts rutile above anatase, and hcp Co above bcc.", "The gap in r²SCAN is typically 20 to 30% too narrow, by our tests."], "caution": "The crystal's structure or ground state is in some doubt; see the notes after the results.", "values": {"has_imaginary_modes": false, "highest_frequency_cm-1": 1082, "optical_frequencies_at_gamma_cm-1": [55, 67, 70, 79, 85, 92, 97, 107, 109, 124, 131, 133, 138, 140, 141, 153, 156, 164, 170, 171, 178, 180, 181, 192, 193, 199, 202, 209, 210, 216, 217, 224, 225, 235, 239, 241, 245, 245, 250, 256, 257, 265, 268, 272, 275, 279, 281, 286, 291, 293, 295, 297, 299, 299, 307, 315, 317, 326, 334, 349, 358, 359, 367, 369, 376, 384, 384, 395, 402, 417, 419, 446, 446, 449, 453, 458, 463, 480, 486, 487, 496, 504, 514, 518, 522, 528, 531, 534, 544, 548, 550, 554, 564, 566, 577, 586, 599, 686, 686, 714, 725, 830, 841, 843, 847, 860, 868, 874, 887, 899, 900, 909, 915, 937, 944, 948, 949, 964, 967, 973, 976, 980, 981, 991, 997, 1008, 1017, 1023, 1041], "highest_longitudinal_frequency_at_gamma_cm-1": 1082, "frequencies_at_zone_boundary_cm-1": {"q = (0, 0, 1/2)": [22, 48, 48, 52, 68, 78, 85, 88, 94, 96, 107, 110, 124, 129, 133, 135, 136, 148, 148, 157, 164, 167, 169, 173, 184, 188, 193, 196, 200, 203, 210, 211, 216, 220, 220, 230, 236, 238, 239, 242, 244, 251, 257, 260, 262, 268, 269, 278, 282, 283, 290, 292, 294, 296, 298, 299, 304, 311, 313, 320, 329, 345, 355, 357, 358, 365, 374, 380, 384, 388, 394, 405, 417, 431, 438, 443, 448, 461, 463, 466, 481, 493, 497, 501, 508, 515, 524, 525, 528, 533, 539, 544, 544, 553, 563, 563, 570, 578, 591, 596, 687, 692, 715, 726, 830, 841, 845, 861, 866, 868, 884, 886, 900, 900, 915, 916, 940, 944, 949, 950, 963, 969, 973, 978, 980, 986, 994, 1003, 1017, 1023, 1036, 1060], "q = (1/2, 0, 1/2)": [54, 66, 66, 88, 88, 93, 97, 101, 109, 121, 127, 127, 129, 136, 139, 140, 151, 152, 157, 160, 163, 171, 177, 179, 187, 187, 191, 195, 195, 197, 210, 214, 216, 220, 225, 232, 233, 240, 243, 247, 250, 251, 254, 261, 263, 269, 271, 274, 282, 283, 291, 292, 293, 297, 304, 305, 309, 311, 315, 321, 322, 335, 350, 355, 358, 362, 371, 376, 386, 390, 399, 401, 415, 419, 436, 439, 442, 450, 458, 467, 479, 481, 490, 499, 505, 510, 514, 515, 522, 526, 534, 548, 553, 553, 560, 569, 577, 586, 589, 597, 679, 693, 712, 728, 828, 840, 848, 856, 859, 866, 889, 890, 902, 904, 912, 923, 937, 937, 946, 959, 963, 967, 976, 977, 978, 984, 994, 1009, 1019, 1023, 1049, 1076], "q = (1/2, 0, 0)": [60, 65, 74, 74, 85, 92, 98, 105, 107, 118, 127, 128, 131, 133, 139, 141, 149, 154, 159, 160, 165, 165, 175, 177, 180, 187, 187, 190, 196, 211, 212, 215, 221, 228, 230, 233, 236, 236, 240, 244, 248, 248, 258, 259, 260, 266, 271, 273, 281, 285, 287, 292, 295, 298, 300, 305, 307, 314, 322, 325, 328, 331, 348, 349, 362, 363, 368, 374, 383, 395, 396, 404, 419, 421, 432, 437, 446, 453, 463, 464, 477, 483, 490, 499, 506, 509, 512, 520, 522, 524, 534, 537, 550, 552, 556, 569, 584, 585, 593, 596, 681, 693, 712, 728, 828, 839, 846, 854, 863, 868, 889, 892, 902, 902, 911, 922, 936, 938, 947, 958, 964, 967, 971, 977, 983, 987, 992, 1009, 1010, 1038, 1045, 1073], "q = (0, 1/2, 0)": [66, 72, 73, 82, 84, 92, 96, 106, 110, 115, 120, 125, 135, 135, 140, 147, 151, 156, 156, 161, 165, 173, 174, 176, 182, 189, 198, 199, 203, 204, 208, 212, 215, 218, 224, 232, 234, 237, 239, 246, 247, 250, 259, 262, 263, 267, 269, 272, 278, 279, 284, 286, 286, 295, 297, 304, 305, 314, 314, 325, 332, 334, 355, 357, 360, 367, 368, 370, 384, 389, 401, 404, 415, 422, 435, 447, 451, 454, 462, 470, 480, 482, 482, 498, 506, 510, 513, 516, 530, 530, 535, 546, 547, 554, 556, 567, 569, 573, 583, 592, 687, 689, 728, 729, 828, 838, 856, 857, 866, 870, 872, 878, 901, 912, 913, 916, 947, 948, 950, 952, 965, 966, 975, 978, 986, 987, 990, 996, 1011, 1016, 1052, 1065], "q = (0, 1/2, 1/2)": [72, 80, 81, 86, 96, 96, 97, 104, 106, 108, 115, 120, 123, 131, 141, 145, 154, 160, 163, 166, 166, 176, 179, 180, 183, 188, 188, 194, 200, 201, 211, 213, 213, 219, 226, 230, 232, 235, 240, 245, 245, 256, 260, 261, 263, 265, 268, 276, 277, 280, 283, 285, 287, 291, 292, 298, 306, 313, 317, 327, 330, 349, 351, 358, 363, 365, 367, 372, 384, 387, 398, 405, 415, 421, 432, 439, 459, 459, 462, 474, 476, 479, 485, 500, 509, 511, 517, 525, 528, 533, 534, 536, 545, 550, 555, 566, 566, 578, 584, 591, 689, 690, 726, 730, 827, 839, 857, 859, 864, 867, 873, 880, 902, 910, 914, 916, 946, 947, 951, 955, 966, 968, 978, 979, 984, 984, 992, 1003, 1006, 1007, 1046, 1073], "q = (1/2, 1/2, 0)": [80, 95, 102, 102, 105, 108, 111, 113, 122, 123, 126, 132, 133, 143, 147, 152, 154, 155, 156, 166, 169, 175, 179, 186, 189, 189, 192, 193, 197, 205, 205, 207, 213, 215, 221, 227, 235, 237, 238, 247, 249, 255, 259, 262, 264, 270, 277, 280, 285, 288, 290, 291, 292, 296, 301, 303, 309, 313, 320, 328, 332, 336, 346, 349, 354, 365, 370, 377, 380, 386, 396, 402, 409, 420, 440, 444, 445, 448, 453, 465, 474, 476, 492, 498, 501, 502, 519, 520, 520, 526, 532, 534, 544, 546, 553, 570, 578, 584, 594, 595, 683, 694, 720, 734, 830, 836, 848, 856, 862, 868, 884, 889, 900, 904, 909, 910, 932, 938, 945, 954, 961, 962, 977, 980, 984, 989, 998, 1015, 1032, 1035, 1038, 1066], "q = (1/2, 1/2, 1/2)": [86, 91, 98, 102, 104, 109, 109, 114, 118, 125, 127, 135, 135, 140, 144, 145, 153, 159, 164, 172, 175, 178, 179, 181, 186, 190, 192, 196, 196, 204, 205, 207, 208, 215, 222, 225, 234, 241, 245, 245, 248, 252, 256, 262, 268, 275, 277, 277, 279, 283, 289, 294, 297, 298, 300, 302, 309, 312, 319, 325, 335, 335, 342, 352, 353, 361, 371, 382, 382, 388, 399, 400, 413, 413, 439, 440, 444, 446, 461, 466, 472, 473, 493, 500, 500, 504, 505, 518, 522, 531, 539, 542, 542, 546, 562, 565, 575, 581, 588, 596, 684, 693, 720, 735, 829, 837, 851, 853, 863, 867, 885, 889, 902, 903, 908, 910, 930, 941, 943, 953, 960, 970, 976, 981, 985, 988, 988, 1019, 1024, 1030, 1046, 1070]}, "dispersion_cm-1": {"(ζ, 0, 0)": {"ζ = 0": [0, 0, 0, 55, 69, 70, 79, 85, 92, 97, 108, 109, 124, 131, 133, 138, 141, "…", 1003, 1017, 1023, 1038, 1073], "ζ = 1/4*": [40, 44, 63, 65, 79, 83, 96, 99, 104, 111, 115, 118, 124, 134, 137, "…", 1008, 1013, 1028, 1044, 1073], "ζ = 1/2": [60, 65, 74, 74, 85, 92, 98, 105, 107, 118, 127, 128, 131, 133, 139, "…", 1009, 1010, 1038, 1045, 1073]}, "(0, ζ, 0)": {"ζ = 0": [0, 0, 0, 55, 70, 71, 80, 85, 94, 97, 108, 109, 124, 131, 133, 138, 141, "…", 1006, 1017, 1023, 1030, 1067], "ζ = 1/4*": [39, 43, 74, 78, 81, 89, 92, 97, 100, 106, 112, 115, 127, 129, 133, "…", 1000, 1012, 1021, 1043, 1066], "ζ = 1/2": [66, 72, 73, 82, 84, 92, 96, 106, 110, 115, 120, 125, 135, 135, 140, "…", 996, 1011, 1016, 1052, 1065]}, "(0, 0, ζ)": {"ζ = 0": [0, 0, 0, 55, 67, 70, 80, 85, 97, 101, 107, 109, 124, 133, 138, 139, 140, "…", 1007, 1017, 1023, 1033, 1060], "ζ = 1/4*": [16, 26, 46, 53, 66, 68, 81, 84, 94, 101, 106, 118, 123, 129, 133, "…", 1005, 1017, 1023, 1034, 1060], "ζ = 1/2": [22, 48, 48, 52, 68, 78, 85, 88, 94, 96, 107, 110, 123, 129, 133, "…", 1003, 1017, 1023, 1036, 1059]}}, "density_of_states": {"bin_width_cm-1": 100, "percent_of_modes": [5, 17, 20, 12, 10, 12, 2, 2, 6, 11, 4]}, "mean_frequency_cm-1": 454, "mean_frequency_by_element_cm-1": {"Y": 181, "Si": 589, "O": 493}, "debye_temperature_of_the_mean_frequency_K": 870, "widest_gap_cm-1": 92, "branch_groups": [{"branches": 100, "range_cm-1": [0, 601], "kinetic_energy_percent": {"O": 62, "Y": 24, "Si": 14}}, {"branches": 2, "range_cm-1": [679, 697], "kinetic_energy_percent": {"Si": 50, "O": 49}}, {"branches": 2, "range_cm-1": [712, 735], "kinetic_energy_percent": {"O": 71, "Si": 28}}, {"branches": 1, "range_cm-1": [827, 830], "kinetic_energy_percent": {"O": 80, "Si": 20}}, {"branches": 11, "range_cm-1": [836, 923], "kinetic_energy_percent": {"O": 77, "Si": 23}}, {"branches": 16, "range_cm-1": [930, 1082], "kinetic_energy_percent": {"O": 63, "Si": 37}}], "zero_point_energy_meV_per_atom": 84.4, "vibrational_free_energy_meV_per_atom": {"50 K": 84, "100 K": 83, "200 K": 76, "298 K": 62, "600 K": -13, "1000 K": -165}, "vibrational_entropy_J_per_K_mol_atoms": {"50 K": 0.9, "100 K": 3.8, "200 K": 10.5, "298 K": 16.5, "600 K": 30.3, "1000 K": 42.1}, "isochoric_heat_capacity_J_per_K_mol_atoms": {"50 K": 2.2, "100 K": 6.6, "200 K": 13.1, "298 K": 16.9, "600 K": 22.0, "1000 K": 23.8}, "isochoric_specific_heat_at_298_K_J_per_g_K": 0.539, "mean_on_site_force_constant_N_per_m": {"Y": 221, "Si": 735, "O": 301}, "rms_displacement_along_one_axis_at_298_K_Å": {"Y": 0.074, "Si": 0.064, "O": 0.085}, "rms_displacement_along_one_axis_at_0_K_Å": {"Y": 0.037, "Si": 0.04, "O": 0.056}, "rms_displacement_by_axis_at_298_K_Å": {"Y": {"a": 0.074, "b": 0.075, "c": 0.073}, "Si": {"a": 0.063, "b": 0.063, "c": 0.066}, "O": {"a": 0.086, "b": 0.083, "c": 0.087}}}, "structure": {"cell": {"a": 6.608, "b": 6.637, "c": 12.031, "alpha": 94.32, "beta": 91.03, "gamma": 91.83}, "sites": [["Y", "2i", 0.0496, 0.328, 0.1155], ["Y", "2i", 0.1168, 0.0909, 0.3584], ["Y", "2i", 0.3278, 0.8264, 0.1086], ["Y", "2i", 0.3693, 0.219, 0.6332], ["Si", "2i", 0.1442, 0.6262, 0.3808], ["Si", "2i", 0.1549, 0.1486, 0.8844], ["Si", "2i", 0.3775, 0.7251, 0.5947], ["Si", "2i", 0.4882, 0.6659, 0.8247], ["O", "2i", -0.0001, 0.6671, 0.0816], ["O", "2i", 0.0026, 0.9858, 0.8145], ["O", "2i", 0.0372, 0.2283, 0.5753], ["O", "2i", 0.0738, 0.4176, 0.3122], ["O", "2i", 0.2274, 0.9041, 0.6233], ["O", "2i", 0.2318, 0.0841, 0.0041], ["O", "2i", 0.288, 0.7811, 0.3136], ["O", "2i", 0.2863, 0.5741, 0.4897], ["O", "2i", 0.3003, 0.7058, 0.9057], ["O", "2i", 0.3478, 0.212, 0.8141], ["O", "2i", 0.3548, 0.488, 0.1261], ["O", "2i", 0.3823, 0.1373, 0.2114], ["O", "2i", 0.402, 0.569, 0.6947], ["O", "2i", 0.4142, 0.1732, 0.447]], "relaxed_in": "r²SCAN", "starting_structure": "a measured one from the Crystallography Open Database"}, "ground_state": {"method": "r²SCAN", "program": "dft", "energy_above_hull_meV_per_atom": 7, "magnetic_order": "none"}, "notes_on_the_results": {"notes": ["The zone's boundary is listed only where a wave doubles the cell. The softest mode there has 62% of its kinetic energy on Y, 26% on O and 12% on Si, and moves the atoms mostly along b. Y moves furthest.", "The remaining notes are on the crystal's structure and ground state.", "The crystal lies 7 meV per atom above another structure of this formula, a measured one (COD 2013549) in space group C2/m."]}, "run_times": {"this_property": ["r²SCAN single point, 595 runs: from 11 s (44 atoms, 32 k-points) to 56 s (88 atoms, 16 k-points) on 16 vCPUs, summing to 5.2 h.", "r²SCAN DFPT permittivity and Born charges with their ground state (44 atoms, 18 k-points, further k-points of its own for the field's response): 43 s on 16 vCPUs (AMD EPYC).", "phonopy, phonon spectrum and thermal properties from given force constants (44 atoms): 24 s on 4 vCPUs (AMD EPYC).", "phonopy, phonon density of states from given force constants (44 atoms): 8 s on 4 vCPUs (AMD EPYC).", "phonopy, phonon dispersion from given force constants (44 atoms): 3 s on 4 vCPUs (AMD EPYC).", "Together these used 83 vCPU-hours."]}}